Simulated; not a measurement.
{"formula": "SrMgCu", "space_group": "P-62m", "property": "relaxed structure and formation energy", "method": {"name": "r²SCAN", "program": "dft", "known_error": "On alloys and other crystals with few anions or none in our tests, it missed measured formation enthalpies by 0.05 eV per atom and volumes by 1.5% on average. Its competing phases and elements may have used any of our builds. Put on one zero, their energies agreed within 0.13 meV per atom in nine of ten, but about one magnetic run in fifty ended in another state."}, "notes": ["A learned potential took the relaxation's first steps, and DFT finished it. No distortion of lower symmetry was looked for, except any that an order of spins or orbitals brings, so the crystal may be unstable against one.", "The hull is built from a list of measured and predicted phases of these elements, in the same method. Most of those were relaxed by a learned potential and then loosely by DFT, which in a few left the potential's cell as it was.", "In our tests the cohesive energies of 22 transition metals missed by 0.4 eV per atom on average, and a compound carries its elements' errors in proportion.", "The states at the Fermi level are averaged over about 0.1 eV.", "A label such as Cu1 counts that element's sites, in the structure's order.", "The formation energy is relative to fcc Sr (ferromagnetic in r²SCAN, unlike the real metal; the moments lower that metal by about 8 meV per Sr atom), hcp Mg and fcc Cu."], "values": {"formation_energy_eV_per_atom": -0.029, "energy_above_hull_meV_per_atom": 71, "cohesive_energy_eV_per_atom": 2.5, "band_gap_eV": 0.0, "states_at_fermi_level_per_eV_per_atom": 0.68, "unenhanced_sommerfeld_coefficient_mJ_per_K2_per_mol_of_atoms": 1.61, "density_g_per_cm3": 3.77, "volume_Å3_per_atom": 25.75, "magnetic_order": "none", "dimensions_of_bonding": 3, "is_polar": false, "nearest_neighbours_Å": {"Mg–Cu": 2.83, "Sr–Cu": 3.21}, "neighbours": {"Sr": "5 Cu (4 at 3.21 and 1 at 3.25 Å) and 6 Mg (2 at 3.53 and 4 at 3.56 Å)", "Mg": "4 Cu (2 at 2.83 and 2 at 3.10 Å), 2 Mg at 3.13 Å and 6 Sr (2 at 3.53 and 4 at 3.56 Å)", "Cu1": "6 Mg at 2.83 Å and 3 Sr at 3.25 Å", "Cu2": "3 Mg at 3.10 Å and 6 Sr at 3.21 Å"}, "lowest_mixture_of_other_formulas": [{"formula": "SrCu", "space_group": "P6_3/mmc", "share_of_atoms": 0.4, "formation_energy_eV_per_atom": -0.076, "structure_is_from": "the Materials Project"}, {"formula": "SrMg2", "space_group": "P6_3/mmc", "share_of_atoms": 0.4, "formation_energy_eV_per_atom": -0.111, "structure_is_from": "the Materials Project"}, {"formula": "MgCu2", "space_group": "Fd-3m", "share_of_atoms": 0.2, "formation_energy_eV_per_atom": -0.126, "structure_is_from": "the Materials Project"}], "energy_above_that_mixture_meV_per_atom": 71}, "structure": {"cell": {"a": 7.843, "c": 4.35}, "sites": [["Sr", "3f", 0.4141, 0, 0], ["Mg", "3g", 0.7693, 0, 0.5], ["Cu", "1a", 0, 0, 0], ["Cu", "2d", "1/3", "2/3", 0.5]], "relaxed_in": "r²SCAN", "before_relaxation": {"source": "a calculated one from the Alexandria database", "space_group": "P-62m", "cell": {"a": 7.782, "c": 4.468}, "sites": [["Sr", "3f", 0.4128, 0, 0], ["Mg", "3g", 0.7672, 0, 0.5], ["Cu", "1a", 0, 0, 0], ["Cu", "2d", "1/3", "2/3", 0.5]]}}, "notes_on_the_results": {"notes": ["Another structure of this formula, one from Alexandria in space group Pnma, lies 12 meV per atom below the crystal. That structure has a formation energy of −0.040 eV per atom and 25.6 Å³ per atom, and is listed with 12 atoms in its primitive cell. On its own mesh of k-points, that structure's gap is zero in r²SCAN.", "No lower state came from starting with parallel spins."]}, "run_times": {"relaxation_and_ground_state": ["The learned potential PET-MAD, first guess at the structure, which DFT may not use (9 atoms): 15 s on 4 vCPUs (Intel Xeon).", "r²SCAN single point, 5 runs (9 atoms): from 9 s (200 k-points, light settings) to 32 s (200 k-points, spin-polarised, light settings) on 4 vCPUs (AMD EPYC), summing to 1.7 min.", "r²SCAN relaxation (9 atoms, 225 k-points, 4 steps): 19 s on 4 vCPUs (AMD EPYC).", "r²SCAN relaxation (9 atoms, 588 k-points, 5 steps): 18 s on 16 vCPUs (AMD EPYC).", "r²SCAN single point with band energies (9 atoms, 225 k-points, bands at 116 k-points): 12 s on 16 vCPUs (AMD EPYC).", "Together these used 17 vCPU-minutes."]}}